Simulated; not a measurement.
{"formula": "ZrTa", "space_group": "P4/nmm", "property": "optical response and colour of a metal", "method": {"name": "r²SCAN", "program": "dft", "known_error": "In our tests on 21 metals, its reflectance near 633 nm missed the measured one by 4 percentage points in the median, but by 19 to 28 in copper, TiN and AuAl₂, and in an earlier test by 38 in VN."}, "notes": ["The spectrum is that of independent particles, without local fields or spin–orbit coupling. The free electrons' damping isn't calculated, but taken as 0.1 eV. The transitions between bands are smeared by 0.1 eV, and their lifetimes, which would smooth peaks and dips, are left out.", "A reflectance is a flat surface's at normal incidence, and the colour is that of its mirror reflection in daylight. They and ε are means over polarisations. The film is free-standing and has that mean ε, and the sunlight is AM1.5G. The sphere is far smaller than the wavelength, and a value for a range is a mean over photon energy.", "The lowest plasmon is taken as the first energy at which ε₁ rises through zero with an ε₂ under 2, or under 5 if that zero is sharp. The strongest peak of energy loss can lie far higher. Over 8 eV ε₁ often grazes zero, so the plasmon can be many eV wide, and another zero could have counted. Its energy hasn't been tested against measurement."], "structure": {"origin_choice": 2, "cell": {"a": 3.377, "c": 7.219}, "sites": [["Zr", "2c", 0.25, 0.25, 0.1456], ["Ta", "2c", 0.25, 0.25, 0.5994]], "relaxed_in": "r²SCAN", "starting_structure": "a calculated one from the Alexandria database"}, "values": {"unscreened_plasma_energy_of_free_electrons_eV": 5.57, "least_unscreened_plasma_energy_over_polarisations_eV": 4.37, "polarisation_of_plasmon_and_onset": "across c", "lowest_plasmon_eV": 18.97, "interband_onset_eV": null, "reflectance_percent": {"450 nm": 48, "550 nm": 52, "633 nm": 64, "650 nm": 66}, "permittivity_at_633_nm": {"ε1": -9.6, "ε2": 14}, "interband_ε2": {"0.5 eV": 101, "0.75 eV": 70, "1 eV": 46, "1.25 eV": 28, "1.5 eV": 27, "2 eV": 13, "3 eV": 13, "5 eV": 17}, "plasmonic_quality_−ε1/ε2_at_633_nm": 0.67, "colour_CIELAB": {"L*": 78, "a*": 7, "b*": 6, "C*": 9}, "sunlight_absorbed_by_an_opaque_piece_percent": 34, "daylight_through_a_10_nm_film_percent": 32, "width_of_hyperbolic_range_eV": 0.0, "absorption_of_a_small_sphere_in_water_um2_per_um3": {"400 to 700 nm": 18, "700 to 1350 nm": 3.8}, "mean_interband_ε2_from_800_to_2500_nm": 51}, "ground_state": {"method": "r²SCAN", "program": "dft", "energy_above_hull_meV_per_atom": 101, "magnetic_order": "none"}, "notes_on_the_results": {"notes": ["The free electrons' plasma energy is 5.57 eV (6.1 across c and 4.4 along c). The plasmon is given for light polarised across c, where the crystal conducts best. That polarisation's ε₁ first rises through zero at 3.35 eV, but with an ε₂ of 12 that is too damped to count as a plasmon. The lowest zero that is sharp, or has little loss, is the plasmon at 18.97 eV.", "Up to 8 eV, the mean ε₂ of the transitions between bands has a local peak of 18 at 4.9 eV. For light polarised across c, the ε₂ of the transitions between bands is already over 1 at 0.3 eV, the lowest energy that is looked at, so no onset is given. A clear window, in which it stays under 1 just above the plasmon, is looked for only where the plasmon lies under 5 eV.", "At 633 nm, by axis, ε is −7.2 + 13i across c and −14 + 16i along c. Depending on the polarisation, it reflects 60% across c and 71% along c, a contrast of 11 points.", "The absorption of a small sphere of it in water has no strong, clear peak between 0.5 and 5 eV. The sphere's plasmon needs ε₁ near −3.5 and a small ε₂.", "From 2.44 eV to 3.35 eV, ε₁ is negative for one polarisation and positive for another, and that is the widest of several such stretches. But to count as hyperbolic it has to be larger in size than ε₂ in both, and no such range is 0.05 eV wide. Within that stretch it comes nearest at 2.84 eV, where ε is −1.6 + 14i across c and 2.2 + 14i along c."]}, "run_times": {"this_property": ["r²SCAN single point with independent-particle optics (4 atoms, 726 k-points, 363-point k-mesh for the optics, 73 bands, k·p interpolation between the k-points): 36 s on 4 vCPUs (AMD EPYC)."]}}